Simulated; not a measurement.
{"material": "amorphous Al₇₄Si₂₆ oxide", "nominal_atomic_percent": {"Al": 28.14, "O": 61.98, "Si": 9.89}, "how_its_cells_were_made": "The learned potential PET-MAD-S 1.6 cooled 6 melts of about 100 atoms (starting temperature 3900 to 4200 K) at 85 to 93 K/ps, with its pressure corrected to DFT's, to 45% of their starting temperature, and then to 300 K in a few ps. VASP, in r²SCAN+rVV10 without spin, then relaxed each glass's atoms and volume at 0 K. Springs kept the hot anions from pairing. So fast a quench leaves more disorder than a real glass has, and the composition may really crystallise or unmix.", "cell": "Number 6 of 6. One cell's values scatter about the glass's.", "atoms_in_the_cell": {"Al": 28, "O": 62, "Si": 10}, "structure": {"method": "A learned potential's quench, last relaxed in r²SCAN+rVV10 by our DFT code.", "cubic_cell_side_angstrom": 10.404, "positions_angstrom": {"Al": [[1.4, 2.15, 5.4], [3.21, 4.56, 4.94], [7.78, 5.54, 4.9], [3.45, 8.04, 1.36], [10.36, 9.88, 4.33], [5.01, 1.25, 8.56], [6.42, 3.75, 10.26], [1.77, 0.26, 2.57], [4.11, 2.28, 0.65], [4.24, 1.76, 3.91], [7.24, 5.71, 1.85], [7.89, 3.15, 7.38], [2.22, 0.19, 10.23], [7.26, 5.71, 8.14], [0.27, 4.79, 5.54], [1.74, 4.2, 8.34], [4.2, 8.7, 8.61], [10.13, 5.31, 2.58], [5.47, 4.04, 2.95], [1.28, 3.1, 0.57], [10.37, 8.93, 9.28], [7.14, 9.24, 7.74], [1.28, 7.29, 4.12], [2.74, 4.84, 1.98], [9.45, 4.77, 10.02], [0.39, 8.33, 1.42], [2.24, 6.53, 9.93], [0.35, 1.57, 8.31]], "O": [[5.24, 2.66, 9.66], [10.13, 8.37, 7.71], [9.85, 3.1, 0.35], [8.23, 9.98, 8.94], [5.41, 0.89, 4.94], [0.41, 6.95, 2.55], [7.73, 4.11, 9.09], [7.09, 9.31, 3.38], [4.14, 5.1, 6.28], [7.64, 7.45, 7.6], [0.32, 8.37, 5.03], [9.07, 0.53, 4.72], [2.71, 6.4, 1.26], [1.53, 2.62, 9.14], [7.59, 4.8, 6.59], [3.89, 4.87, 3.29], [8.95, 6.14, 8.97], [0.26, 9.64, 2.6], [0.96, 7.73, 10.12], [5.87, 4.81, 1.17], [7.18, 7.37, 1.6], [3.86, 0.79, 10.11], [8.89, 5.28, 1.28], [2.94, 5.54, 8.55], [9.04, 2.52, 2.87], [3.49, 0.17, 3.37], [6.8, 9.78, 0.78], [5.57, 9.86, 8.42], [0.59, 0.17, 9.4], [7.34, 7.19, 4.93], [3.03, 3.68, 0.66], [2.71, 9.67, 8.39], [7.75, 2.58, 5.3], [1.77, 1.44, 1.21], [10.01, 5.95, 6.66], [1.68, 5.6, 4.67], [4.41, 7.49, 7.4], [3.79, 1.38, 7.31], [1.06, 4.24, 2.11], [9.01, 0.77, 0.87], [6.32, 2.19, 7.23], [9.34, 8.75, 0.38], [1.47, 3.87, 6.63], [5.38, 3.26, 4.64], [5.6, 5.47, 8.56], [3.69, 7.79, 9.99], [4.89, 8.58, 2.05], [2.21, 9.36, 1.19], [1.17, 0.84, 4.19], [10.27, 2.99, 5.07], [0.85, 5.01, 9.72], [2.88, 2.77, 4.66], [5.07, 8.54, 4.76], [1.29, 1.02, 6.85], [7.17, 9.57, 6.07], [7.29, 2.72, 0.95], [9.43, 5.23, 4.22], [3.0, 9.69, 5.77], [4.75, 2.43, 2.31], [2.76, 8.12, 3.58], [6.92, 4.97, 3.43], [9.35, 2.38, 7.79]], "Si": [[9.05, 2.08, 4.43], [9.32, 7.03, 7.6], [3.69, 9.22, 4.36], [6.7, 8.67, 4.84], [6.16, 2.14, 5.56], [4.32, 5.91, 7.64], [2.74, 0.21, 7.05], [6.46, 8.73, 2.0], [8.75, 2.28, 1.29], [8.25, 9.96, 0.16]]}}, "density": {"method": "The volume that VASP's r²SCAN+rVV10 gave after the learned potential's quench.", "known_error": "It was 4% from the measured density (root mean square) in 45 oxide glasses and dense films.", "g_per_cm3": 2.99}, "thermal_conductivity": {"method": "Calculated by the harmonic theory of Allen and Feldman, in r²SCAN+rVV10 without spin, by our plane-wave PAW DFT code. That relaxed the cell's atoms again at its volume, to 0.003 eV/Å, and found its force constants by perturbation theory, at 500 eV and Γ. They were interpolated to 4×4×4 wavevectors, with the long-ranged forces of the Born charges. A mode's diffusivity sums its couplings to the others by the heat flux, and we gave that sum's delta function a Gaussian's standard deviation of 1.5 meV, which is four spacings of the lower half of the modes. The modes have Bose–Einstein statistics, and the structure is frozen at every temperature. Anharmonicity, the long free paths of sound waves, any electrons' heat and a film's interfaces are left out.", "known_error": "It usually reads low, and it failed its check on films. For about 55 bulk oxide glasses at room temperature, it gave a median 0.8 of the measured value, and 0.65 to 1.1 for eight in ten. About a quarter of those were measured as diffusivities, which we multiplied by our own heat capacities. For 19 oxide and nitride films the median was 0.8 too, but that range was 0.5 to 1.6, and it predicted the changes between one laboratory's films no better than assuming none. In–Zn and In–Ga–Zn oxides read 0.45 to 0.75, and no oxide of Hf or Zr could be checked. Other temperatures are nearly unchecked, and the cold values can be much lower still, as Si₃N₄'s was at 100 K.", "at_300_k_w_per_m_k": 1.26, "along_x_y_and_z_at_300_k_w_per_m_k": [1.22, 1.21, 1.36], "by_temperature_w_per_m_k": {"100 K": 0.497, "150 K": 0.773, "200 K": 0.986, "250 K": 1.14, "300 K": 1.26, "400 K": 1.42, "500 K": 1.51, "600 K": 1.56}}, "dielectric_response": {"method": "Perturbation theory in r²SCAN+rVV10 by our DFT code, on a shifted 2×2×2 mesh, with the ions' part from the harmonic modes at Γ. One soft mode can dominate that part in a cell.", "known_error": "These weren't themselves checked against measurements. In 356 oxide cells both constants were a median 2% above those of a method in VASP, whose static constant erred by about 25% against measured oxides. That one was 1.6 to 1.8 times too high for five of nine films with much La or Zr, and only 0.4 to 0.6 of the four highest measured constants, those of Nb₂O₅, SrTa₂O₆, LaLuO₃ and a bismuth borate.", "electronic_dielectric_constant": 2.68, "static_dielectric_constant": 7.7, "mean_born_charges_e": {"Al": 2.76, "O": -1.77, "Si": 3.25}}, "run_times": ["r²SCAN+rVV10 relaxation, perturbation theory with a field and Allen–Feldman sums in our DFT code (100 atoms): 416 s on 16 vCPUs (AMD EPYC)."]}